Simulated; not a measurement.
{"material": "amorphous SiO₂/largely crystalline HfO₂ with an oxide layer of 50% Dy and 50% Zr, at 3.6×10¹⁴ cations/cm²", "family": "thinner and thicker dipole layers between amorphous silica and largely crystalline hafnia", "design": {"dopant": "Dy", "codopant": "Zr", "share": 50, "cations": 4}, "added_cations_1e14_per_cm2": {"Dy": 1.81, "Zr": 1.81}, "method": "Learned potentials made this structure. NEP89 quenched the two films, and PET-MAD relaxed them, and then, with every mass set to 25 u, melted the middle of the stack at 5000 K, held it at 3200 K for 4.5 ps, cooled it to 1400 K in 9 ps and then to 100 K, and relaxed it. r²SCAN in our DFT code at 500 eV (PAW, Γ point, dipole correction) then relaxed it for up to 12 steps, towards 0.12 eV/Å. Atoms tagged 0 stayed where the potentials put them, and those tagged 2 moved as one body. The undoped stacks' and crystalline oxides' values were calculated beforehand in our DFT code, with the same PAW files. A threshold shift is the vacuum step of a blank, which is the same stack with a layer of HfO₂, less this stack's. The learned potential is poor for open 4f shells, so it melted Y in place of Dy, and only the DFT relaxation tells the two apart. There Dy is trivalent, with its 4f electrons held in the core, so their levels are left out of the gap. The blank's layer has as many cations as this one. What HSE06 adds to the blank is taken from a blank with eight. No cell was tested for whether bonds still join the silica to the hafnia.", "check_against_measurements": "At this dose the method failed its check. With La, Al and Y, mean shifts from the blank were 0.165 V off, where predicting no shift gives 0.166, though the three came out in the measured order. From the stack with no layer, which wasn't the check's zero, they were 0.05 V off. The measured values were interpolated or scaled from other doses, and the other elements and quantities are unchecked at this one. Measured with Dy alone, in other stacks: about −0.25 V from a 1 nm cap, of which an unknown share reached the interface (Van Elshocht et al., Journal of Vacuum Science and Technology B 27, 209, 2009). No measured shift was compared for Zr.", "limits": "There is no silicon channel, gate metal or fixed charge, and the layer was put at the interface by hand. The potentials have no explicit long-range electrostatics. PET-MAD's energies favour large dipoles more than r²SCAN's do, so it probably exaggerates differences between layers. The slab's free faces can set its gap. The melt's height is fixed by an assumed volume for each oxide, which the added thickness mostly repeats.", "note": "This is one small glass. Its step scatters from glass to glass by 0.6 to 1.2 V, depending on the layer, so only the mean of many is a prediction. A state's shares are as our DFT code divides it among the atoms, and another division would give other shares.", "caution": "Some of these results are doubtful; see the notes after them.", "zero_of_the_shifts": "The blank only adds HfO₂ to HfO₂, which should shift nothing, yet its vacuum step lies 0.21 ± 0.05 V from that of the stack with no layer, for an unknown cause. So the zero of these shifts is unsure by about that much, and those from the blank were mostly more negative than the measured ones. This layer's mean shift is negative from the blank and positive from the stack with no layer, so the calculation doesn't show which way it moves a threshold.", "threshold_shift_of_all_cells_V": {"mean": -0.064, "standard_error": 0.065, "cells": 128, "mean_from_the_stack_with_no_layer": 0.15}, "r2SCAN": {"vacuum_step_hafnia_less_silica_eV": -1.747, "slab_gap_eV": 4.34, "highest_filled_state_shares": {"Si": 0.0, "O": 0.94, "Hf": 0.04, "Dy": 0.0, "Zr": 0.01}, "lowest_empty_state_shares": {"Si": 0.0, "O": 0.41, "Hf": 0.56, "Dy": 0.01, "Zr": 0.03}, "threshold_shift_V": 0.091, "largest_force_left_eV_per_angstrom": 0.093, "dopants": {"Dy": {"effective_coordination_number": 4.79, "oxygen_bond_angstrom": 2.228, "share_of_its_oxygens_on_Si": 0.5, "share_of_its_oxygens_on_Hf": 0.58}, "Zr": {"effective_coordination_number": 4.59, "oxygen_bond_angstrom": 2.031, "share_of_its_oxygens_on_Si": 0.4, "share_of_its_oxygens_on_Hf": 0.6}}, "Si_O_Si_bridges": 44, "oxygens_on_one_Si": 8, "O_O_bonds": 0}, "structure_from_the_learned_potentials": {"cell_angstrom": [10.5, 10.5, 28.0], "elements": "Si O O Si O O Si O O O O O O O O O O O Si Si O Si O O O O Si Si O O Si O O Si Si O Si O Si Si O O O O Si Si O O O O O O O Si Si O O O Si Si Si O O Si O O O Si O O O Si O O O O Hf O O O O Hf O O O O Hf O O O O O O Hf O Hf O O Hf O O O O Hf Hf Hf Hf Hf O Hf Hf Hf Hf O Hf Hf Hf O Hf O O O O Hf O Hf O O O O O O O O O O Hf O O Hf O Hf O O O O O O Dy O Zr Zr O O Dy", "tags": "00100110100011011001000010011011101100100111100001101101110010010111010111121121111211222212122221221222112121112122112211122111221212221122211211111111111", "positions_angstrom": [[9.808, 4.388, 6.133], [6.827, 3.411, 7.927], [0.865, 7.797, 11.139], [0.954, 9.727, 6.58], [6.502, 7.398, 5.584], [4.774, 6.589, 9.994], [2.958, 4.498, 9.356], [2.878, 5.903, 8.489], [8.814, 7.594, 9.871], [0.759, 0.532, 5.594], [5.803, 4.938, 6.136], [9.678, 7.114, 7.588], [5.099, 5.332, 12.36], [5.605, 1.552, 12.803], [9.866, 4.404, 7.748], [3.385, 8.558, 9.391], [9.926, 1.521, 11.937], [4.779, 7.23, 7.421], [6.358, 0.833, 6.568], [9.075, 0.35, 11.251], [8.28, 4.0, 5.738], [10.03, 7.358, 6.025], [0.396, 3.266, 5.64], [7.738, 0.859, 7.467], [6.424, 4.73, 10.188], [0.888, 8.255, 5.899], [6.811, 3.658, 6.33], [0.832, 9.192, 11.965], [4.385, 9.976, 11.56], [4.859, 0.7, 7.284], [0.033, 4.249, 9.19], [5.923, 9.607, 13.874], [7.799, 2.975, 12.058], [3.263, 0.778, 7.719], [5.867, 3.531, 9.244], [2.997, 4.708, 10.965], [3.914, 7.117, 8.764], [10.159, 9.804, 7.602], [6.698, 1.857, 11.638], [6.037, 6.415, 6.779], [4.265, 3.652, 8.746], [9.4, 6.709, 12.228], [6.049, 2.192, 10.196], [1.562, 3.721, 9.056], [3.521, 4.894, 12.522], [0.844, 1.93, 6.445], [7.196, 6.24, 7.938], [6.655, 10.052, 5.587], [10.175, 5.834, 5.458], [3.669, 0.544, 13.98], [0.083, 5.662, 9.961], [2.39, 1.992, 7.008], [1.825, 10.089, 11.065], [4.877, 0.054, 13.019], [7.415, 8.677, 5.981], [9.661, 9.484, 11.881], [9.581, 3.31, 10.107], [3.343, 0.697, 9.342], [9.21, 0.554, 8.114], [8.287, 7.394, 8.356], [9.41, 3.052, 11.696], [6.299, 2.237, 5.724], [8.869, 8.301, 5.337], [3.27, 9.899, 10.326], [10.222, 1.77, 7.645], [6.692, 7.218, 11.526], [7.5, 0.394, 11.64], [5.815, 5.992, 11.055], [7.6, 8.695, 7.624], [9.128, 0.381, 9.677], [2.43, 9.941, 7.248], [10.036, 6.917, 10.771], [5.592, 7.424, 15.945], [0.605, 4.914, 17.08], [6.181, 5.536, 18.842], [6.143, 8.855, 22.652], [6.717, 5.891, 15.522], [5.621, 4.357, 15.956], [2.645, 8.857, 22.654], [7.769, 2.94, 18.016], [2.45, 1.837, 16.023], [9.235, 9.182, 16.848], [4.844, 0.093, 16.673], [4.39, 6.452, 20.649], [4.584, 2.875, 17.814], [2.823, 6.02, 13.445], [4.388, 2.454, 22.226], [9.641, 6.416, 22.61], [0.892, 9.176, 20.84], [2.642, 3.603, 22.663], [8.247, 8.65, 15.2], [6.139, 1.161, 22.596], [7.36, 8.465, 17.746], [2.642, 10.292, 21.12], [0.884, 1.206, 20.64], [6.144, 10.292, 21.123], [4.388, 1.201, 20.64], [9.836, 7.702, 18.144], [9.643, 10.296, 21.126], [9.643, 8.859, 22.658], [9.498, 5.255, 19.024], [4.393, 9.174, 20.834], [7.892, 1.205, 20.644], [4.393, 7.708, 22.23], [0.947, 0.74, 18.432], [7.807, 1.108, 18.508], [0.889, 2.454, 22.23], [4.6, 4.789, 17.818], [6.136, 3.603, 22.653], [0.909, 6.357, 18.465], [7.932, 6.765, 18.623], [9.228, 4.012, 17.208], [7.894, 7.708, 22.231], [0.591, 10.132, 16.637], [6.14, 5.043, 21.129], [2.64, 5.043, 21.136], [2.333, 6.605, 15.326], [8.985, 4.059, 15.26], [0.892, 7.71, 22.235], [9.64, 1.164, 22.601], [7.709, 6.179, 13.902], [2.655, 10.208, 18.93], [8.115, 5.816, 16.897], [9.642, 5.046, 21.137], [7.895, 6.454, 20.648], [1.953, 3.402, 17.298], [9.554, 0.017, 18.908], [6.069, 0.312, 19.035], [7.892, 3.928, 20.843], [7.896, 9.177, 20.838], [2.686, 4.941, 18.834], [2.642, 6.415, 22.606], [2.967, 8.514, 15.2], [2.638, 1.161, 22.591], [0.891, 3.93, 20.848], [6.145, 6.412, 22.601], [6.265, 9.314, 16.02], [1.095, 9.528, 13.51], [4.387, 3.925, 20.838], [7.89, 2.457, 22.23], [9.639, 3.605, 22.662], [4.21, 0.968, 18.42], [3.146, 4.735, 16.191], [0.888, 6.457, 20.652], [10.232, 4.053, 12.6], [7.86, 0.221, 16.706], [0.087, 2.425, 17.587], [3.459, 3.499, 13.302], [7.804, 8.212, 12.934], [0.432, 6.546, 14.858], [2.137, 10.197, 15.076], [9.633, 5.415, 13.916], [2.399, 2.137, 18.753], [2.116, 7.204, 17.286], [4.234, 2.669, 14.982]]}, "structure_after_r2SCAN": {"cell_angstrom": [10.5, 10.5, 28.0], "elements": "Si O O Si O O Si O O O O O O O O O O O Si Si O Si O O O O Si Si O O Si O O Si Si O Si O Si Si O O O O Si Si O O O O O O O Si Si O O O Si Si Si O O Si O O O Si O O O Si O O O O Hf O O O O Hf O O O O Hf O O O O O O Hf O Hf O O Hf O O O O Hf Hf Hf Hf Hf O Hf Hf Hf Hf O Hf Hf Hf O Hf O O O O Hf O Hf O O O O O O O O O O Hf O O Hf O Hf O O O O O O Dy O Zr Zr O O Dy", "tags": "00100110100011011001000010011011101100100111100001101101110010010111010111121121111211222212122221221222112121112122112211122111221212221122211211111111111", "positions_angstrom": [[9.808, 4.388, 6.133], [6.827, 3.411, 7.927], [0.846, 7.689, 11.018], [0.954, 9.727, 6.58], [6.502, 7.398, 5.584], [4.691, 6.57, 10.04], [2.938, 4.478, 9.298], [2.878, 5.903, 8.489], [8.791, 7.535, 9.878], [0.759, 0.532, 5.594], [5.803, 4.938, 6.136], [9.678, 7.114, 7.588], [4.98, 5.321, 12.476], [5.49, 1.356, 12.718], [9.866, 4.404, 7.748], [3.323, 8.541, 9.3], [9.86, 1.397, 11.945], [4.779, 7.23, 7.421], [6.358, 0.833, 6.568], [9.021, 0.238, 11.23], [8.28, 4.0, 5.738], [10.03, 7.358, 6.025], [0.396, 3.266, 5.64], [7.738, 0.859, 7.467], [6.307, 4.635, 10.266], [0.888, 8.255, 5.899], [6.811, 3.658, 6.33], [0.782, 9.066, 11.849], [4.309, 9.835, 11.424], [4.859, 0.7, 7.284], [0.01, 4.147, 9.179], [5.674, 9.37, 13.738], [7.726, 2.819, 11.975], [3.263, 0.778, 7.719], [5.842, 3.465, 9.24], [2.992, 4.672, 10.897], [3.914, 7.117, 8.764], [10.159, 9.804, 7.602], [6.615, 1.693, 11.586], [6.037, 6.415, 6.779], [4.265, 3.652, 8.746], [9.386, 6.632, 12.221], [6.008, 2.081, 10.132], [1.554, 3.676, 9.013], [3.391, 4.742, 12.467], [0.844, 1.93, 6.445], [7.196, 6.24, 7.938], [6.655, 10.052, 5.587], [10.175, 5.834, 5.458], [3.427, 0.29, 13.798], [0.015, 5.528, 9.99], [2.39, 1.992, 7.008], [1.725, 10.03, 10.964], [4.707, -0.114, 12.899], [7.415, 8.677, 5.981], [9.617, 9.362, 11.802], [9.565, 3.156, 10.051], [3.299, 0.701, 9.334], [9.21, 0.554, 8.114], [8.287, 7.394, 8.356], [9.346, 2.913, 11.639], [6.299, 2.237, 5.724], [8.869, 8.301, 5.337], [3.178, 9.857, 10.242], [10.222, 1.77, 7.645], [6.633, 7.123, 11.453], [7.44, 0.241, 11.606], [5.705, 5.916, 11.088], [7.6, 8.695, 7.624], [9.083, 0.339, 9.664], [2.43, 9.941, 7.248], [10.001, 6.811, 10.755], [5.14, 6.956, 15.532], [-0.013, 4.465, 16.737], [5.57, 4.991, 18.56], [5.471, 8.259, 22.302], [6.126, 5.435, 14.924], [5.081, 3.967, 15.72], [1.973, 8.261, 22.304], [7.128, 2.429, 17.599], [1.947, 1.412, 15.798], [8.732, 8.737, 16.644], [4.126, -0.4, 16.359], [3.718, 5.856, 20.299], [3.978, 2.399, 17.49], [2.546, 5.772, 13.356], [3.716, 1.858, 21.876], [8.969, 5.82, 22.26], [0.22, 8.58, 20.49], [1.97, 3.006, 22.313], [7.819, 8.238, 15.007], [5.467, 0.565, 22.246], [6.777, 7.972, 17.468], [1.97, 9.696, 20.77], [0.212, 0.61, 20.291], [5.472, 9.696, 20.774], [3.716, 0.605, 20.29], [9.244, 7.161, 17.829], [8.971, 9.7, 20.776], [8.971, 8.263, 22.308], [8.832, 4.699, 18.661], [3.721, 8.578, 20.484], [7.22, 0.609, 20.294], [3.721, 7.112, 21.88], [0.306, 0.288, 18.126], [7.144, 0.625, 18.182], [0.217, 1.858, 21.88], [4.012, 4.322, 17.523], [5.464, 3.007, 22.303], [0.304, 5.863, 18.148], [7.293, 6.207, 18.246], [8.592, 3.533, 16.831], [7.222, 7.112, 21.881], [0.096, 9.656, 16.385], [5.468, 4.446, 20.779], [1.968, 4.447, 20.786], [1.975, 6.29, 15.217], [8.544, 3.656, 14.885], [0.22, 7.114, 21.885], [8.968, 0.567, 22.251], [7.513, 5.954, 13.662], [2.008, 9.714, 18.592], [7.388, 5.302, 16.492], [8.97, 4.45, 20.787], [7.223, 5.858, 20.298], [1.334, 2.962, 17.038], [8.903, -0.496, 18.554], [5.41, -0.21, 18.674], [7.22, 3.332, 20.493], [7.224, 8.581, 20.488], [2.019, 4.36, 18.552], [1.97, 5.819, 22.257], [2.706, 8.116, 15.18], [1.966, 0.565, 22.241], [0.219, 3.333, 20.498], [5.473, 5.816, 22.251], [5.715, 8.875, 15.793], [1.041, 9.262, 13.4], [3.715, 3.329, 20.488], [7.218, 1.86, 21.88], [8.967, 3.009, 22.313], [3.548, 0.5, 18.125], [2.579, 4.261, 15.923], [0.216, 5.861, 20.303], [10.146, 3.95, 12.52], [7.228, -0.253, 16.41], [-0.527, 1.967, 17.266], [3.374, 3.29, 13.107], [7.764, 8.108, 12.824], [0.073, 6.41, 14.846], [1.976, 9.86, 15.043], [9.362, 5.209, 13.838], [1.768, 1.656, 18.48], [1.756, 6.657, 17.224], [3.783, 2.335, 14.866]]}, "notes_on_the_results": {"known_limit": "Where our DFT code holds a lanthanide's 4f shell in the core, it uses pslibrary's PAW files with an added f projector. That projector was set by agreement with VASP, so a repeat in VASP isn't wholly independent. "}, "run_times": ["melt and quench of 2 cells with the learned potential PET-MAD, 64 runs (155 atoms): 1,913 to 5,503 s each on 4 vCPUs (AMD EPYC, Intel Xeon).", "r²SCAN relaxation in our DFT code, 128 runs (155 atoms): 96 to 713 s each on 16 vCPUs (AMD EPYC, Intel Xeon).", "HSE06 single point in our DFT code, 4 runs (155 atoms): 552 to 812 s each on 16 vCPUs (AMD EPYC)."]}